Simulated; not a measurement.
{"formula": "C11H9BrO4", "space_group": "P2_1", "property": "electric field gradients and quadrupole couplings", "method": {"name": "r²SCAN+rVV10", "program": "dft", "known_error": "In our tests on 74 crystals, 83 quadrupole couplings of various elements lay typically 10% from the measured ones, and within 25% four times in five, though small ones can be far off."}, "notes": ["The gradients are for atoms at rest. Vzz is the tensor's principal value of largest size. A coupling is the size of eQVzz/h, for the isotope's tabulated quadrupole moment Q (Stone, IAEA, INDC(NDS)-0833, 2021). A site's number counts its element's sites in the structure's order.", "Our tests had no ²H. Where water or a CH₃, NH₃ or NH₄ group turns, a measured coupling is an average, and can be far smaller.", "The remaining notes are on the crystal's structure and ground state.", "In a crystal of molecules, the gap in r²SCAN+rVV10 was typically 35 to 45% narrower than by G₀W₀ in our tests."], "caution": "Some of these results are doubtful; see the notes after them.", "values": {"sites": {"C1": {"Vzz_1e21_V_per_m2": -3.6, "asymmetry": 0.32}, "C2": {"Vzz_1e21_V_per_m2": 2.02, "asymmetry": 0.36}, "C3": {"Vzz_1e21_V_per_m2": 2.81, "asymmetry": 0.09}, "C4": {"Vzz_1e21_V_per_m2": -4.83, "asymmetry": 0.99}, "C5": {"Vzz_1e21_V_per_m2": -3.44, "asymmetry": 0.59}, "C6": {"Vzz_1e21_V_per_m2": 1.86, "asymmetry": 0.48}, "C7": {"Vzz_1e21_V_per_m2": -3.1, "asymmetry": 0.87}, "C8": {"Vzz_1e21_V_per_m2": 5.1, "asymmetry": 0.05}, "C9": {"Vzz_1e21_V_per_m2": 1.95, "asymmetry": 0.39}, "C10": {"Vzz_1e21_V_per_m2": 3.23, "asymmetry": 0.42}, "C11": {"Vzz_1e21_V_per_m2": 3.36, "asymmetry": 0.14}, "H1": {"Vzz_1e21_V_per_m2": 2.85, "asymmetry": 0.09, "isotope": "2H", "quadrupole_coupling_size_MHz": 0.197, "highest_NQR_line_MHz": 0.152}, "H2": {"Vzz_1e21_V_per_m2": 2.62, "asymmetry": 0.06, "isotope": "2H", "quadrupole_coupling_size_MHz": 0.181, "highest_NQR_line_MHz": 0.138}, "H3": {"Vzz_1e21_V_per_m2": 2.78, "asymmetry": 0.1, "isotope": "2H", "quadrupole_coupling_size_MHz": 0.192, "highest_NQR_line_MHz": 0.149}, "H4": {"Vzz_1e21_V_per_m2": 2.86, "asymmetry": 0.07, "isotope": "2H", "quadrupole_coupling_size_MHz": 0.197, "highest_NQR_line_MHz": 0.151}, "H5": {"Vzz_1e21_V_per_m2": 2.6, "asymmetry": 0.06, "isotope": "2H", "quadrupole_coupling_size_MHz": 0.18, "highest_NQR_line_MHz": 0.137}, "H6": {"Vzz_1e21_V_per_m2": 2.78, "asymmetry": 0.09, "isotope": "2H", "quadrupole_coupling_size_MHz": 0.192, "highest_NQR_line_MHz": 0.148}, "H7": {"Vzz_1e21_V_per_m2": 2.71, "asymmetry": 0.1, "isotope": "2H", "quadrupole_coupling_size_MHz": 0.187, "highest_NQR_line_MHz": 0.145}, "H8": {"Vzz_1e21_V_per_m2": 2.89, "asymmetry": 0.07, "isotope": "2H", "quadrupole_coupling_size_MHz": 0.2, "highest_NQR_line_MHz": 0.153}, "H9": {"Vzz_1e21_V_per_m2": 2.75, "asymmetry": 0.09, "isotope": "2H", "quadrupole_coupling_size_MHz": 0.19, "highest_NQR_line_MHz": 0.147}, "O1": {"Vzz_1e21_V_per_m2": 16.6, "asymmetry": 0.86, "isotope": "17O", "quadrupole_coupling_size_MHz": 10.3, "highest_NQR_line_MHz": 2.79}, "O2": {"Vzz_1e21_V_per_m2": -15.1, "asymmetry": 0.03, "isotope": "17O", "quadrupole_coupling_size_MHz": 9.35, "highest_NQR_line_MHz": 2.8}, "O3": {"Vzz_1e21_V_per_m2": 17.1, "asymmetry": 0.93, "isotope": "17O", "quadrupole_coupling_size_MHz": 10.6, "highest_NQR_line_MHz": 2.83}, "O4": {"Vzz_1e21_V_per_m2": 16.0, "asymmetry": 0.46, "isotope": "17O", "quadrupole_coupling_size_MHz": 9.88, "highest_NQR_line_MHz": 2.85}, "Br": {"Vzz_1e21_V_per_m2": 75.3, "asymmetry": 0.15, "Vzz_axis": "towards a neighbouring C", "isotope": "79Br", "quadrupole_coupling_size_MHz": 562, "highest_NQR_line_MHz": 282}}}, "structure": {"cell": {"a": 3.79, "b": 11.102, "c": 11.752, "beta": 95.9}, "sites": [["C", "2a", 0.0257, 0, 0.3398], ["C", "2a", 0.066, 0.5988, 0.5989], ["C", "2a", 0.0713, 0.1035, 0.5154], ["C", "2a", 0.1116, 0.8661, 0.2033], ["C", "2a", 0.2385, 0.9086, 0.3901], ["C", "2a", 0.284, 0.0115, 0.5686], ["C", "2a", 0.3256, 0.5138, 0.1119], ["C", "2a", 0.3855, 0.6727, 0.9837], ["C", "2a", 0.3672, 0.9095, 0.5033], ["C", "2a", 0.4084, 0.469, 0.2296], ["C", "2a", 0.404, 0.033, 0.6873], ["H", "2a", 0.0064, 0.1799, 0.5667], ["H", "2a", 0.0802, 0.2991, 0.832], ["H", "2a", 0.102, 0.6812, 0.959], ["H", "2a", 0.2403, 0.6682, 0.6371], ["H", "2a", 0.3072, 0.8872, 0.1441], ["H", "2a", 0.3255, 0.1207, 0.717], ["H", "2a", 0.5122, 0.7607, 0.9855], ["H", "2a", 0.4644, 0.3377, 0.4607], ["H", "2a", 0.5003, 0.6126, 0.9241], ["O", "2a", 0.0717, 0.4748, 0.7717], ["O", "2a", 0.1646, 0.4574, 0.0345], ["O", "2a", 0.2878, 0.8225, 0.3097], ["O", "2a", 0.4494, 0.6261, 0.0985], ["Br", "2a", 0.2318, 0.3123, 0.2495]], "relaxed_in": "r²SCAN+rVV10", "starting_structure": "a measured one from the Crystallography Open Database"}, "ground_state": {"method": "r²SCAN+rVV10", "program": "dft", "energy_above_hull_meV_per_atom": 308, "magnetic_order": "none"}, "notes_on_the_results": {"notes": ["Among the atoms of Br, Vzz lies along 2 different directions.", "By Löwdin's projections, Br's p orbital along the axis of Vzz holds 1.20 electrons, and the two across it 1.93 each on average. These counts move charge from anions to cations, so they compare only between sites with like neighbours, and to about 0.03 electron. In our tests such counts followed large changes of a gradient, but not always those of about 10%.", "Where the asymmetry is near 1, Vzz's sign and axis say little.", "The remaining notes are on the crystal's structure and ground state.", "Its volume ends 8% smaller than in the measured structure from which it began. The calculation leaves out thermal and zero-point expansion."]}, "run_times": {"this_property": ["r²SCAN+rVV10 single point with electric field gradients (50 atoms, 90 k-points): 16 s on 16 vCPUs (AMD EPYC).", "r²SCAN+rVV10 single point (50 atoms, 90 k-points): 36 s on 16 vCPUs (AMD EPYC).", "Together these used 14 vCPU-minutes."]}}